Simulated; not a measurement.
{"formula": "RbSmTe2", "space_group": "R-3m", "property": "lattice thermal conductivity", "of": {"temperature_K": 300}, "method": {"name": "the phonons' Boltzmann equation with three-phonon, four-phonon and isotope scattering, and wave-like tunnelling between branches, on forces from r²SCAN+rVV10", "program": "Our DFT code, phono3py 4.13 and FourPhonon 1.3, with our own scripts for the force constants", "known_error": "In our test of r²SCAN near 300 K on 44 crystals that are bonded in three dimensions, it lay typically 13% above single crystals' measured values and 50% above polycrystals', and one in ten was off by a factor of 2."}, "notes": ["The crystal is taken as perfectly ordered, and any mixing of its elements on one kind of site, as in a solid solution, would usually lower the conductivity, and greatly if their masses differ widely.", "The conductivity is a mean over directions, for the perfect lattice as it is at 0 K, whether or not that survives to this temperature.", "The force constants were fitted to the forces in 108 randomly displaced supercells, with Born charges found by perturbation theory in our DFT code with r²SCAN.", "The strongest bonds set the cubic forces' share, which says little of a loosely held atom.", "The carriers' medians are weighted by the heat that each mode carries, and that of the free path needn't be the product of the other two. These medians follow whichever modes still carry the heat, so more scattering can raise them.", "Branches are counted from the lowest at each wavevector.", "The phonons' mesh has 3,969 wavevectors, and a listed mode's share of the heat is that of all its equivalent wavevectors together. The modes nearest Γ also stand for the longer waves that the mesh misses, so their shares, and those of the lowest frequencies, depend on the mesh.", "Tunnelling between branches is in the conductivity, and is left out of the shares of the heat and of the medians.", "The 4f levels of Sm, which scatter phonons and hold heat in a real crystal, are left out.", "Wavevectors q are in the reciprocal axes of the conventional cell.", "Our tests of these vibrations against measurement had no crystal with a partly filled 4f shell in the core.", "The values leave out spin–orbit coupling.", "The remaining notes are on the crystal's structure and ground state.", "Sm is calculated as trivalent, with its 4f electrons held in the core, so their moment and levels are left out. Its PAW file is pslibrary's, regenerated with an added f projector that was set by agreement with VASP.", "Sm's empty 4f level may really lie below the conduction band, and narrow the gap.", "The gap in r²SCAN+rVV10 is typically 20 to 30% too narrow, by our tests.", "With spin–orbit coupling a gap in r²SCAN+rVV10 is usually too narrow, so it needn't be nearer the real one than the gap without.", "The ground state's values with spin–orbit coupling are our DFT code's without it, plus the changes that VASP finds in r²SCAN, since our DFT code can't add it with our PAW files that hold 4f electrons in the core."], "caution": "Some of these results are doubtful; see the notes after them.", "values": {"conductivity_W_per_m_K": 2.6, "conductivity_by_axis_W_per_m_K": {"a": 2.9, "b": 2.9, "c": 2.0}, "isotopically_pure_conductivity_W_per_m_K": 2.7, "conductivity_in_100_nm_grains_W_per_m_K": 2.1, "conductivity_by_axis_within_one_100_nm_grain_W_per_m_K": {"a": 2.4, "b": 2.4, "c": 1.5}, "frequency_below_which_heat_is_carried_in_100_nm_grains_cm-1": {"50%": 51, "90%": 99}, "percent_of_heat_by_the_lowest_three_branches_in_100_nm_grains": 68, "lattice_thermal_diffusivity_mm2_per_s": 2.5, "isochoric_heat_capacity_MJ_per_m3_K": 1.07, "heat_carriers": {"median_free_path_nm": 16, "median_speed_km_per_s": 1.5, "median_lifetime_ps": 10, "percent_of_heat_capacity_that_carries_half_the_heat": 7.1}, "frequency_below_which_heat_is_carried_cm-1": {"50%": 48, "90%": 90}, "percent_of_heat_by_frequency_cm-1": {"0 to 20": 15, "20 to 40": 22, "40 to 60": 30, "60 to 80": 16, "80 to 100": 8, "100 to 120": 4, "over 120": 5}, "percent_of_heat_by_branch": {"1": 26, "2": 26, "3": 21, "4": 5, "5": 8, "6": 5, "7 to 12": 9}, "modes_that_carry_the_most_heat": [{"branch": 1, "at": "q = (0, 1/21, 1/3)", "equivalent_wavevectors": 6, "frequency_cm-1": 11, "speed_km_per_s": 1.9, "lifetime_ps": 200, "percent_of_heat": 1.9}, {"branch": 2, "at": "q = (1/21, 0, 1/3)", "equivalent_wavevectors": 6, "frequency_cm-1": 11, "speed_km_per_s": 1.9, "lifetime_ps": 170, "percent_of_heat": 1.8}, {"branch": 3, "at": "q = (1/21, 0, 0)", "equivalent_wavevectors": 6, "frequency_cm-1": 13, "speed_km_per_s": 3.4, "lifetime_ps": 40, "percent_of_heat": 1.3}, {"branch": 2, "at": "q = (1/21, 0, 0)", "equivalent_wavevectors": 6, "frequency_cm-1": 8, "speed_km_per_s": 2.1, "lifetime_ps": 99, "percent_of_heat": 1.2}, {"branch": 1, "at": "q = (1/21, 0, 1/3)", "equivalent_wavevectors": 6, "frequency_cm-1": 9, "speed_km_per_s": 1.6, "lifetime_ps": 140, "percent_of_heat": 1.0}, {"branch": 3, "at": "q = (0, 0, 1/3)", "equivalent_wavevectors": 2, "frequency_cm-1": 13, "speed_km_per_s": 3.0, "lifetime_ps": 88, "percent_of_heat": 0.9}, {"branch": 1, "at": "q = (1/21, 0, 0)", "equivalent_wavevectors": 6, "frequency_cm-1": 8, "speed_km_per_s": 2.0, "lifetime_ps": 62, "percent_of_heat": 0.7}, {"branch": 2, "at": "q = (1/21, 1/21, 1/3)", "equivalent_wavevectors": 12, "frequency_cm-1": 16, "speed_km_per_s": 2.2, "lifetime_ps": 31, "percent_of_heat": 0.7}], "heat_capacity_weighted_anharmonic_linewidth_percent_of_frequency": 1.4, "cubic_forces_at_classical_thermal_displacements_percent_of_harmonic": 23, "four_phonon_percent_of_heat_carrying_phonons_scattering": 12, "tunnelling_percent_of_conductivity": 3}, "structure": {"cell": {"a": 4.555, "c": 25.334}, "sites": [["Rb", "3a", 0, 0, 0], ["Sm", "3b", 0, 0, 0.5], ["Te", "6c", 0, 0, 0.2352]], "relaxed_in": "r²SCAN+rVV10", "starting_structure": "a calculated one from the Materials Project"}, "ground_state": {"method": "r²SCAN+rVV10", "program": "our DFT code", "energy_above_hull_meV_per_atom": 0, "magnetic_order_without_4f_moments": "none"}, "notes_on_the_results": {"notes": ["The conductivity would be 16% higher without four-phonon scattering, and 4% lower in the relaxation-time approximation.", "Our own correction for the longest sound waves, which phono3py's mesh samples poorly, gives 4% of the conductivity.", "The grains' walls are taken to scatter every phonon. The conductivity in grains includes 0.08 W/(m K) of tunnelling, which was calculated again with the walls' scattering added to the modes' widths. The values by axis within one grain include tunnelling.", "By the fitted force constants, the lowest optical mode at Γ is 68 cm⁻¹, moving the atoms mostly perpendicular to c, with 78% of its kinetic energy on Rb and 19% on Sm; and the lowest mode of the waves that double the cell, at q = (0, 0, 3/2), is 30 cm⁻¹, moving the atoms mostly perpendicular to c, with 56% of its kinetic energy on Te and 44% on Sm. Under 40 cm⁻¹ the fit can be off by tens of cm⁻¹, and can hide a weak instability. A mode can be low because its atoms are heavy, so these shares needn't show which atom is held most loosely.", "A separate calculation of its harmonic spectrum, by frozen waves, found no imaginary mode at its own wavevectors.", "The remaining notes are on the crystal's structure and ground state.", "The ground state's band edges weren't searched for again with spin–orbit coupling, so its gap with that may be too wide."]}, "run_times": {"this_property": ["Drawing of randomly displaced supercells: 1 s on 4 vCPUs (AMD EPYC).", "Our DFT code, r²SCAN+rVV10 single point, 70 runs: from 9 s (16 atoms, 2×2×2 k-mesh) to 34 s (24 atoms, 2×2×2 k-mesh) on 4 vCPUs (AMD EPYC), summing to 24 min.", "Our DFT code, r²SCAN+rVV10 single point, 42 runs: from 10 s (28 atoms, 2×2×2 k-mesh) to 35 s (32 atoms, 20 k-points) on 16 vCPUs (AMD EPYC), summing to 10 min.", "Our DFT code, r²SCAN DFPT permittivity and Born charges with their ground state (4 atoms, 108 k-points, 864-point k-mesh for the field's response in a reduced basis, 1,176-point k-mesh for the sum of the electric susceptibility): 4.8 min on 4 vCPUs (AMD EPYC).", "phono3py and FourPhonon, phonon Boltzmann transport with three-phonon scattering and randomly sampled four-phonon processes, after a fit of force constants to given forces (4 atoms, 3,969 three-phonon q-points): 3.1 min on 16 vCPUs (Intel Xeon).", "Together these used 5.5 vCPU-hours."]}}